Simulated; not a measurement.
{"formula": "RuZn3", "space_group": "I4/mmm", "property": "phonon-limited electrical resistivity", "method": {"name": "An attempt at harmonic phonons and their coupling to each spin's electrons by linear response in PBEsol, without spin–orbit coupling", "program": "dft", "known_error": "It leaves out magnons and disorder of the spins, and in our tests it gave 0.24 to 0.79 times the measured resistivities of seven magnets that are ordered at 300 K, and Fe's current a polarisation of 21%, against 77% measured in a film (arXiv:2412.20531)."}, "notes": ["It's in PBEsol since we don't run r²SCAN's linear response on magnets.", "The remaining notes are on the crystal's structure and ground state.", "r²SCAN can give a metal moments that are too large, or that the real one lacks, and can choose the wrong order."], "caution": "The crystal's structure or ground state is in some doubt; see the notes after the results.", "structure": {"cell": {"a": 3.717, "c": 15.643}, "sites": [["Ru", "4e", 0, 0, 0.119], ["Zn", "4c", 0, 0.5, 0], ["Zn", "4d", 0, 0.5, 0.25], ["Zn", "4e", 0, 0, 0.3714]], "relaxed_in": "r²SCAN", "starting_structure": "a measured one from the Crystallography Open Database"}, "values": {"resistivity_300K_microohm_cm": null}, "ground_state": {"method": "r²SCAN", "program": "dft", "energy_above_hull_meV_per_atom": 0, "magnetic_order": "antiferromagnetic"}, "notes_on_the_results": {"notes": ["No value is given. PBEsol loses its moments, so the response would be of another state than the ground state's. Either state may be the real one.", "The remaining notes are on the crystal's structure and ground state.", "Learned potentials relaxed some other structures of this formula and put them higher, and DFT didn't calculate them, so one may still be lower.", "The ground state leaves out spin–orbit coupling, which is strong on Ru, and can change or remove the moments, and with them the order and any gap."]}, "run_times": {"this_property": ["PBEsol single point, 3 runs (8 atoms): from 6 s (800 k-points) to 24 s (800 k-points, spin-polarised) on 4 vCPUs (AMD EPYC), summing to 38 s.", "PBEsol relaxation (8 atoms, 400 k-points, 6 steps): 8 s on 4 vCPUs (AMD EPYC).", "Together these used 3.1 vCPU-minutes."]}}